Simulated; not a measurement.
{"property": "formation energy and charge levels of a defect in a 2D semiconductor or insulator", "host": "monolayer PtSe₂ (1T)", "formula": "PtSe2", "defect": "Cu on a site of Pt beside a vacancy on a site of Se", "symbol": "Cu_Pt–v_Se", "series": ["Atoms on a site of Pt, beside a vacancy on a site of Se, in monolayer PtSe₂, with what is put in changing", "Monolayers with Cu on the site of a cation beside a vacancy on the site of an anion, with the host changing"], "method": "Plane-wave PAW DFT in our DFT code, on a free-standing monolayer that repeats only in its plane, with no symmetry and no vibrations. r²SCAN+rVV10 made 77 rough relaxations in a cell of 36 sites at one k-point, from different sites, remade bonds, random moves and net spins, and from the lowest neutral shapes among 120 relaxations in a learned potential. The search had no starts from the learned potential PET-MAD. In 3,051 other cases its starts gave a neutral form over 0.1 eV (4% of a typical gap) below the other first starts' in 1.0%, and such a form of another defect in 2.4%. That test covered only neutral states. r²SCAN+rVV10 relaxed the lowest few at each charge in the main cell of 75 sites at Γ, and HSE06, which has no dispersion here, relaxed the lowest few of those, and each charge's shape at the next. r²SCAN+rVV10 also tried HSE06's lowest. rev-vdW-DF2 relaxed only r²SCAN+rVV10's lowest, or failing that HSE06's. Each of these three functionals has its own lattice, which is held. Forces were brought under 0.025 eV/Å. The charges from −2 to +2 were tried. The screened hybrid is a single point on HSE06's structure. It is r²SCAN with a share of exact exchange that follows the sheet's calculated screening, from 6% at short range to 100% at long range. Spin–orbit coupling is only in the values that name it, which are single points with any moment along the normal. Each listed charge's lowest state in the main cell was tested by our DFT code's search for lower electronic states. A charged cell is corrected to a lone defect by our own form of the dielectric-slab correction (after Komsa and others, Phys. Rev. X 4, 031044), with r²SCAN+rVV10's static polarisabilities and the far atoms' potentials.", "lab_check_and_known_error": "This kind missed its lab check for levels, sites and ionisation energies, and passed it for the type of doping. The levels were measured by tunnelling in Mo and W dichalcogenides on substrates, while these sheets are free, and are themselves uncertain by 0.1 to 0.35 eV. With spin–orbit shifts added, HSE06's one-electron levels missed 21 measured depths by 0.30 eV on average (14% of the gap, against a mark of 10%), mostly by being shallower, and ordered 87% of clearly different pairs rightly. Its charge transition levels missed 12 by 0.29 eV (15%), the screened hybrid's by 0.27 (14%), and both ordered only 55% rightly. HSE06 had the measured type of doping in 24 of 26 cases, and the site, shape or spin in 10 of 14, some of them measured on thicker crystals, and two hosts' ionisation energies missed by 3% on average. Before doubtful measurements were set aside those were 25 of 29, 10 of 15 and, for three hosts, 6%. No formation energy was checked against a measurement. In r²SCAN+rVV10, and mostly in Mo and W dichalcogenides, a cell about twice as large moved formation energies and levels by 0.02 eV on average (under 1% of the mean energy or gap), though a shallow carrier's can move by 0.2. In that functional VASP repeated 49 formation energies to 0.02 eV on average (0.7% of their mean size), and 99 levels to under 0.01 eV (0.3% of the gap). In 59 cases from across this kind, a search with three times the starts found an HSE06 state that was over 0.1 eV lower (4% of a typical gap) at 10 of 195 charges, by up to 0.85 eV, though at none in a Mo or W dichalcogenide.", "definitions": "A defect counts as named while its guests stay near their sites and no other atom leaves its own by most of a bond. Other defects of the same atoms, such as swaps, weren't searched in full. Charge transition levels are thermodynamic, between the lowest shapes and spins found at each charge, and include the weakly screened energy of charging a sheet in vacuum. Of the band gaps, only the screened hybrid's and G₀W₀'s have that energy too, so a level just beyond another method's edge (a negative depth) can be inside a free sheet's gap. The screened hybrid's depths can be a few tenths of an eV too large, as its gap is mostly wider than G₀W₀'s and lacks spin–orbit coupling. A substrate or a dielectric would narrow the gap, and make donors and acceptors shallower. A carrier spreads over the cell if its mean weight on the outer half of the atoms is over 60% of that on all. A charge that is only such a carrier isn't counted, and a method that doesn't hold a charge has no value for its levels. A defect that is positive at mid-gap acts as a donor, and one that is negative as an acceptor, while a neutral one may still be a deep trap. There two charges are given where a level lies within 0.1 eV, and a neutral defect's spread carrier counts as given up. The screening length is 2π times the in-plane polarisability. One-electron levels are Kohn–Sham eigenvalues above that method's valence band, aligned by the far atoms with no charge correction. They're among the ten bands on either side of the last filled one, less those that spread over the cell. Without spin or spin–orbit coupling each holds two electrons. HSE06's solid reservoirs have r²SCAN+rVV10's cells, which are scaled to its own minimum unless they hold layers, chains or molecules. In a limit that is rich in one of the host's elements, the monolayer sets the other's, and no further compound is considered. A method in which the monolayer is unstable against its elements has no such limits. Heights count from the bent sheet, and nearest atoms are in Å from the defect's middle, with z along the normal. Moments are Hirshfeld's. A small v is a vacancy.", "notes": ["HSE06 suits metals poorly, so its formation energies that rest on metallic Pt are less sure, though the levels don't rest on that. In HSE06, r²SCAN+rVV10 and rev-vdW-DF2 that metal has a cohesion of about 4.9, 6.1 and 5.9 eV an atom.", "Cu_Pt–v_Se(-1) has opposed moments in HSE06, which favours them, so it may be a broken-symmetry stand-in for the true spin state. Its largest moment is 0.4 μB there, and 0.3 in r²SCAN+rVV10.", "Cu_Pt–v_Se(-2) has opposed moments in HSE06, which favours them, so it may be a broken-symmetry stand-in for the true spin state. Its largest moment is 0.4 μB there, and 0.3 in r²SCAN+rVV10.", "In HSE06 the level to the charge +2 lies well inside the valence band, and isn't listed."], "host_values": {"lattice_constants_Å": {"HSE06": [3.692], "r²SCAN+rVV10": [3.684], "rev-vdW-DF2": [3.719]}, "bonds_in_HSE06_Å": {"Pt–Se": [2.5]}, "band_gap_eV": {"HSE06": 1.98, "screened hybrid": 2.47, "r²SCAN+rVV10": 1.57, "rev-vdW-DF2": 1.3, "r²SCAN+rVV10 with spin–orbit coupling": 1.4, "G₀W₀ from r²SCAN, on HSE06's structure": 2.35}, "valence_band_from_the_vacuum_eV": {"HSE06": -6.13, "screened hybrid": -6.44, "r²SCAN+rVV10": -5.95, "rev-vdW-DF2": -5.86, "r²SCAN+rVV10 with spin–orbit coupling": -5.75}, "static_screening_length_in_r²SCAN+rVV10_Å": 45.9, "formation_energy_eV_per_formula_unit": {"HSE06": -1.55, "r²SCAN+rVV10": -1.06, "rev-vdW-DF2": -0.88}}, "formation_energy_when_neutral_eV": {"from fcc Cu, fcc Pt and solid Se (P3_121)": {"HSE06": 3.5, "r²SCAN+rVV10": 3.13, "rev-vdW-DF2": 2.83}, "on the two limits": "They are lower bounds, since a guest's own compounds with the host's elements may form first, which can raise them by several eV.", "Pt-rich, with Cu from fcc Cu": {"HSE06": 2.73, "r²SCAN+rVV10": 2.59, "rev-vdW-DF2": 2.4}, "Se-rich, with Cu from fcc Cu": {"HSE06": 1.95, "r²SCAN+rVV10": 2.06, "rev-vdW-DF2": 1.96}}, "energy_to_part_it_into_its_two_neutral_defects_eV": {"HSE06": 1.1, "r²SCAN+rVV10": 0.83, "rev-vdW-DF2": 0.77}, "charge_with_the_Fermi_level_at_mid_gap": {"HSE06": "0", "screened hybrid": "0", "r²SCAN+rVV10": "0", "rev-vdW-DF2": "0"}, "charges_stable_within_the_gap": {"HSE06": [1, 0, -1], "screened hybrid": [1, 0, -1]}, "charge_transition_levels": [{"transition": "(+1/0)", "from_the_vacuum_eV": {"HSE06": -5.77, "screened hybrid": -5.78, "r²SCAN+rVV10": -5.74, "rev-vdW-DF2": -5.71, "r²SCAN+rVV10 with spin–orbit coupling": -5.72}, "above_the_valence_band_eV": {"HSE06": 0.36, "screened hybrid": 0.66, "r²SCAN+rVV10": 0.21, "rev-vdW-DF2": 0.16, "r²SCAN+rVV10 with spin–orbit coupling": 0.03}, "below_the_conduction_band_eV": {"HSE06": 1.62, "screened hybrid": 1.82, "r²SCAN+rVV10": 1.36, "rev-vdW-DF2": 1.15, "r²SCAN+rVV10 with spin–orbit coupling": 1.36}}, {"transition": "(0/-1)", "from_the_vacuum_eV": {"HSE06": -4.97, "screened hybrid": -4.97, "r²SCAN+rVV10": -4.86, "rev-vdW-DF2": -4.84, "r²SCAN+rVV10 with spin–orbit coupling": -4.84}, "above_the_valence_band_eV": {"HSE06": 1.16, "screened hybrid": 1.47, "r²SCAN+rVV10": 1.09, "rev-vdW-DF2": 1.02, "r²SCAN+rVV10 with spin–orbit coupling": 0.91}, "below_the_conduction_band_eV": {"HSE06": 0.82, "screened hybrid": 1.0, "r²SCAN+rVV10": 0.49, "rev-vdW-DF2": 0.29, "r²SCAN+rVV10 with spin–orbit coupling": 0.48}}, {"transition": "(-1/-2)", "from_the_vacuum_eV": {"HSE06": -3.96, "screened hybrid": -3.87, "r²SCAN+rVV10": -3.81, "rev-vdW-DF2": -3.83, "r²SCAN+rVV10 with spin–orbit coupling": -3.8}, "above_the_valence_band_eV": {"HSE06": 2.18, "screened hybrid": 2.57, "r²SCAN+rVV10": 2.14, "rev-vdW-DF2": 2.03, "r²SCAN+rVV10 with spin–orbit coupling": 1.95}, "below_the_conduction_band_eV": {"HSE06": -0.2, "screened hybrid": -0.1, "r²SCAN+rVV10": -0.57, "rev-vdW-DF2": -0.73, "r²SCAN+rVV10 with spin–orbit coupling": -0.55}}], "agreement_of_the_methods": "HSE06, r²SCAN+rVV10 and rev-vdW-DF2 agree on the sign of the formation energy from the elements, and span 0.67 eV, or 19% of the largest. HSE06, screened hybrid, r²SCAN+rVV10 and rev-vdW-DF2 agree on its charge at mid-gap. From the vacuum, the 4 functionals' (+1/0) levels span 0.07 eV, or 4% of HSE06's gap. From the vacuum, the 4 functionals' (0/-1) levels span 0.13 eV, or 7% of HSE06's gap. From the vacuum, the 4 functionals' (-1/-2) levels span 0.15 eV, or 8% of HSE06's gap.", "states": [{"charge": 1, "method": "HSE06", "net_spin_μB": 0, "structure": "One Cu lies 0.07 Å along the normal and 0.08 Å sideways from a site of Pt, with 5 Se at 2.39 (×4) and 2.69 Å. A site of Se is empty, and around it Pt–Pt is 3.69 Å, against 3.69 Å in the perfect sheet. The two sites are 2.50 Å apart.", "Bader_charges_e": ["Cu +0.47"], "one_electron_levels_in_the_gap_eV": {"HSE06": ["0.23: filled, 81% on Se, 12% on Pt, 7% on Cu", "0.88: empty, 62% on Se, 35% on Pt", "1.17: empty, 65% on Se, 20% on Pt, 15% on Cu", "1.54: empty, 61% on Se, 33% on Pt, 5% on Cu"], "r²SCAN+rVV10 with spin–orbit coupling": ["0.01 (×2): filled", "0.39 (×2): empty", "0.59 (×2): empty", "0.93 (×2): empty"]}, "charge_correction_eV": 0.71, "nearest_atoms": ["Cu 0.00 -1.10 -0.11", "Se 1.76 -2.08 1.19", "Se -1.76 -2.08 1.19", "Se 1.77 0.03 -1.24", "Se -1.77 0.03 -1.24", "Pt -1.85 2.16 -0.03", "Pt 1.85 2.17 -0.03", "Se 0.00 -3.38 -1.54", "Se 0.00 3.22 -1.31", "Pt 1.83 -4.22 -0.08", "Pt -1.83 -4.22 -0.08", "Se -3.63 1.10 1.30", "Se 3.64 1.10 1.30", "Se -1.82 4.26 1.30", "Se 1.82 4.26 1.30", "Pt 3.67 -1.03 -0.02", "Pt -3.67 -1.03 -0.02"], "next_states_found": [{"higher_by_eV": {"HSE06": 0.2}, "net_spin_μB": 2, "structure": "One Cu lies on a site of Pt, with 5 Se at 2.37 (×4) and 2.84 Å. A site of Se is empty, and around it Pt–Pt is 3.61 Å, against 3.69 Å in the perfect sheet. The two sites are 2.50 Å apart."}]}, {"charge": 0, "method": "HSE06", "net_spin_μB": 1, "structure": "One Cu lies 0.07 Å along the normal and 0.08 Å sideways from a site of Pt, with 5 Se at 2.36, 2.39 (×3) and 2.74 Å. A site of Se is empty, and around it Pt–Pt is 3.63 Å, against 3.69 Å in the perfect sheet. The two sites are 2.50 Å apart.", "largest_moments_μB": ["Se 0.31", "Pt 0.28", "Pt 0.06", "Se 0.06"], "Bader_charges_e": ["Cu +0.49"], "one_electron_levels_in_the_gap_eV": {"HSE06": ["0.22: up, filled, 80% on Se, 15% on Pt, 5% on Cu", "0.48: up, filled, 69% on Se, 27% on Pt", "1.20: up, empty, 59% on Se, 34% on Pt, 6% on Cu", "1.46: up, empty, 66% on Se, 20% on Pt, 14% on Cu", "0.33: down, filled, 81% on Se, 11% on Pt, 7% on Cu", "1.14: down, empty, 60% on Se, 38% on Pt", "1.38: down, empty, 67% on Se, 18% on Cu, 15% on Pt", "1.83: down, empty, 59% on Se, 40% on Pt"], "r²SCAN+rVV10 with spin–orbit coupling": ["0.07: filled", "0.20: filled", "0.37: filled", "0.64: empty", "0.71: empty", "0.79: empty", "0.93: empty", "1.17: empty"]}, "nearest_atoms": ["Cu -0.01 -1.10 -0.12", "Se 1.75 -2.07 1.17", "Se 1.74 0.03 -1.23", "Se -1.74 -2.09 1.19", "Se -1.76 0.04 -1.26", "Pt 1.81 2.17 -0.03", "Pt -1.82 2.18 -0.03", "Se 0.00 -3.43 -1.56", "Se 0.00 3.23 -1.31", "Se -3.61 1.08 1.31", "Pt 1.83 -4.22 -0.07", "Pt -1.83 -4.24 -0.07", "Se 3.64 1.11 1.28", "Pt -3.65 -1.03 -0.02", "Se -1.80 4.27 1.30", "Se 1.84 4.27 1.28", "Pt 3.67 -1.02 -0.03"], "next_states_found": [{"higher_by_eV": {"HSE06": 0.27}, "net_spin_μB": 3, "structure": "One Cu lies 0.06 Å along the normal from a site of Pt, with 5 Se at 2.46 (×2), 2.47 (×2) and 2.57 Å. A site of Se is empty, and around it Pt–Pt is 3.67 Å, against 3.69 Å in the perfect sheet. The two sites are 2.50 Å apart."}]}, {"charge": -1, "method": "HSE06", "net_spin_μB": 0, "structure": "One Cu lies 0.06 Å along the normal and 0.07 Å sideways from a site of Pt, with 5 Se at 2.38 (×4) and 2.78 Å. A site of Se is empty, and around it Pt–Pt is 3.65 Å, against 3.69 Å in the perfect sheet. The two sites are 2.50 Å apart.", "largest_moments_μB": ["Se 0.36", "Se -0.36", "Pt -0.34", "Pt 0.34"], "Bader_charges_e": ["Cu +0.50"], "one_electron_levels_in_the_gap_eV": {"HSE06": ["0.29: up, filled, 80% on Se, 15% on Pt, 5% on Cu", "0.51: up, filled, 69% on Se, 28% on Pt", "1.49: up, empty, 66% on Se, 19% on Cu, 15% on Pt", "1.82: up, empty, 57% on Se, 41% on Pt", "0.29: down, filled, 80% on Se, 15% on Pt, 5% on Cu", "0.51: down, filled, 69% on Se, 28% on Pt", "1.49: down, empty, 67% on Se, 19% on Cu, 15% on Pt", "1.82: down, empty, 57% on Se, 41% on Pt"], "r²SCAN+rVV10 with spin–orbit coupling": ["0.21: filled", "0.25: filled", "0.48: filled", "0.51: filled", "0.92 (×2): empty", "1.18: empty", "1.25: empty"]}, "charge_correction_eV": 0.74, "nearest_atoms": ["Cu 0.00 -1.10 -0.10", "Se 1.75 -2.08 1.19", "Se -1.75 -2.08 1.19", "Se 1.74 0.03 -1.23", "Se -1.74 0.04 -1.23", "Pt 1.82 2.17 -0.01", "Pt -1.82 2.17 -0.01", "Se 0.00 -3.46 -1.56", "Se 0.00 3.21 -1.27", "Pt -1.83 -4.23 -0.06", "Pt 1.83 -4.23 -0.06", "Se 3.65 1.10 1.28", "Se -3.65 1.10 1.29", "Pt 3.66 -1.03 -0.03", "Pt -3.66 -1.03 -0.02", "Se -1.84 4.27 1.28", "Se 1.84 4.27 1.28"], "next_states_found": [{"higher_by_eV": {"HSE06": 0.08}, "net_spin_μB": 2, "structure": "One Cu lies 0.05 Å along the normal and 0.08 Å sideways from a site of Pt, with 5 Se at 2.38 (×4) and 2.76 Å. A site of Se is empty, and around it Pt–Pt is 3.69 Å, against 3.69 Å in the perfect sheet. The two sites are 2.50 Å apart."}]}, {"charge": -2, "method": "HSE06", "net_spin_μB": 1, "structure": "One Cu lies 0.09 Å along the normal and 0.08 Å sideways from a site of Pt, with 5 Se at 2.46 (×2), 2.49 (×2) and 2.68 Å. A site of Se is empty, and around it Pt–Pt is 3.67 Å, against 3.69 Å in the perfect sheet. The two sites are 2.50 Å apart.", "largest_moments_μB": ["Cu 0.39", "Pt 0.37", "Se 0.34", "Se -0.34", "Pt -0.34", "Se 0.14", "Se 0.14"], "Bader_charges_e": ["Cu +0.57"], "one_electron_levels_in_the_gap_eV": {"HSE06": ["0.09: up, filled, 83% on Se, 15% on Pt", "0.38: up, filled, 77% on Se, 18% on Pt, 6% on Cu", "0.65: up, filled, 69% on Se, 26% on Pt, 5% on Cu", "0.80: up, filled, 75% on Se, 13% on Pt, 12% on Cu", "1.89: up, empty, 56% on Se, 43% on Pt", "0.11: down, filled, 80% on Se, 17% on Pt", "0.17: down, filled, 80% on Se, 16% on Pt", "0.43: down, filled, 77% on Se, 17% on Pt, 7% on Cu", "0.71: down, filled, 68% on Se, 25% on Pt, 7% on Cu", "1.90: down, empty, 56% on Se, 42% on Pt"], "r²SCAN+rVV10 with spin–orbit coupling": ["0.07: filled", "0.11: filled", "0.32: filled", "0.39: filled", "0.65: filled", "0.72: filled", "0.86: filled", "1.26: empty", "1.31: empty"]}, "charge_correction_eV": 3.03, "nearest_atoms": ["Cu 0.00 -1.11 -0.12", "Se -1.81 0.07 -1.28", "Se -1.82 -2.10 1.25", "Se 1.82 -2.10 1.25", "Se 1.82 0.07 -1.30", "Pt 1.83 2.18 -0.05", "Pt -1.84 2.19 -0.05", "Se 0.00 -3.41 -1.49", "Se 0.00 3.22 -1.30", "Pt 1.83 -4.23 -0.03", "Pt -1.84 -4.23 -0.04", "Se 3.64 1.11 1.27", "Se -3.64 1.11 1.27", "Pt 3.66 -1.02 -0.03", "Pt -3.66 -1.02 -0.03", "Se 1.83 4.28 1.27", "Se -1.84 4.29 1.27"], "next_states_found": [{"higher_by_eV": {"HSE06": 0.08}, "net_spin_μB": 3, "structure": "One Cu lies 0.07 Å along the normal and 0.07 Å sideways from a site of Pt, with 5 Se at 2.46 (×2), 2.49 (×2) and 2.67 Å. A site of Se is empty, and around it Pt–Pt is 3.70 Å, against 3.69 Å in the perfect sheet. The two sites are 2.50 Å apart."}]}], "lowest_neutral_shapes_of_the_search": [{"method": "r²SCAN+rVV10, roughly, in the small cell", "above_the_lowest_eV": 0.0, "net_spin_μB": 1, "structure": "One Cu lies 0.05 Å along the normal and 0.06 Å sideways from a site of Pt, with 5 Se at 2.38 (×2), 2.39, 2.41 and 2.71 Å. A site of Se is empty, and around it Pt–Pt is 3.61 Å, against 3.68 Å in the perfect sheet. The two sites are 2.51 Å apart."}, {"method": "r²SCAN+rVV10, roughly, in the small cell", "above_the_lowest_eV": 1.38, "net_spin_μB": 1, "structure": "One Cu lies 0.44 Å along the normal and 1.38 Å sideways from a site of Pt, with 2 Se at 2.29 and 2.33 Å and 2 Pt at 2.61 and 2.69 Å. From it, that site's other neighbours are 3 Se at 3.14, 3.23 and 3.95 Å. A site of Se is empty, and around it Pt–Pt is 3.74 Å, against 3.68 Å in the perfect sheet. The two sites are 2.51 Å apart. Of the host's atoms, these have drawn together: Se–Se from 3.40 to 2.46 Å. The sheet bends by 0.2 Å across the cell."}, {"method": "r²SCAN+rVV10, roughly, in the small cell", "above_the_lowest_eV": 1.66, "net_spin_μB": 1, "structure": "One Se lies 0.14 Å outwards and 1.07 Å sideways from a site of Se, with 1 Cu at 2.36 Å, 1 Se at 2.56 Å and 1 Pt at 2.71 Å. From it, that site's other neighbours are 1 Pt at 3.44 Å. One Cu lies 0.63 Å along the normal and 0.44 Å sideways from a site of Pt, with 4 Se at 2.32, 2.36, 2.47 and 2.52 Å. From it, that site's other neighbours are 1 Se at 3.41 Å. A site of Se is empty, and around it Pt–Pt is 3.62 Å, against 3.68 Å in the perfect sheet."}], "run_times": ["r²SCAN+rVV10 single point in our DFT code (36 atoms): 16 s on 4 vCPUs (AMD EPYC).", "r²SCAN+rVV10 rough relaxations of the search, up to eight in turn, in our DFT code, 20 runs (35 atoms): 40 to 1,337 s each on 4 vCPUs (AMD EPYC 9755).", "relaxations with a learned potential, and not DFT (35 atoms): 2 s on one shared H100.", "r²SCAN+rVV10 single point in our DFT code, 7 runs (74 to 75 atoms): 33 to 160 s each on 16 vCPUs (AMD EPYC, AMD EPYC 9755, Intel Xeon 6975P-C).", "r²SCAN+rVV10 relaxation in our DFT code, 13 runs (74 atoms): 114 to 293 s each on 16 vCPUs (AMD EPYC 9755, Intel Xeon 6975P-C).", "HSE06 single point in our DFT code (75 atoms): 15 s on one H200.", "HSE06 relaxation in our DFT code, 17 runs (74 atoms): 14 to 37 s each on one H100.", "HSE06 search for a lower electronic state in our DFT code, 5 runs (74 atoms): 29 to 37 s each on one H100.", "r²SCAN+rVV10 search for a lower electronic state in our DFT code, 5 runs (74 atoms): 291 to 1,593 s each on 16 vCPUs (AMD EPYC 9755, Intel Xeon 6975P-C).", "screened hybrid single point in our DFT code (75 atoms): 23 s on one H200.", "screened hybrid single point with a search for a lower electronic state in our DFT code, 5 runs (74 atoms): 41 to 91 s each on one H100.", "rev-vdW-DF2 single point in our DFT code (75 atoms): 21 s on 16 vCPUs (AMD EPYC).", "rev-vdW-DF2 relaxation with a search for a lower electronic state in our DFT code, 5 runs (74 atoms): 73 to 236 s each on 16 vCPUs (AMD EPYC 9755, Intel Xeon 6975P-C).", "r²SCAN+rVV10 spin–orbit single point in our DFT code (75 atoms): 12 s on one H100.", "r²SCAN+rVV10 spin–orbit single point with a search for a lower electronic state in our DFT code, 5 runs (74 atoms): 27 to 39 s each on one H100."]}